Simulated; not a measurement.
{"property": "capture of carriers at a defect's level", "host": "hafnon, HfSiO₄", "formula": "HfSiO4", "space_group": "I4_1/amd", "defect": "Zn on a site of Hf", "symbol": "Zn_Hf", "level": "(+1/0)", "series": ["Capture at the levels of Zn_Hf in hafnon, HfSiO₄", "Capture at the (+1/0) level of Zn_Hf in hafnon, HfSiO₄, alone and with a neighbouring defect", "Capture at the (+1/0) level of defects on a site of Hf in hafnon, HfSiO₄", "Capture at the (+1/0) level of Zn on a cation's site, in several hosts"], "method": "Every value is calculated by DFT, and not measured, in our plane-wave PAW DFT code. Each is under its method's name: the screened hybrid HSE06; DD-r²SCAN, which is r²SCAN with a share of 1/ε∞ = 0.269 of unscreened exact exchange; the middle-range hybrid HISS; or plain r²SCAN, whose gap is too narrow. The cell has 180 sites, on r²SCAN's lattice, with one mean-value k-point and smooth cutoffs centred on 510 eV (HSE06 and HISS) and 540 eV (DD-r²SCAN and r²SCAN). Each charge's start came from a search of many sites, shapes and spins in r²SCAN and HSE06. HSE06 relaxed those starts. To find two states that a downhill path joins, one charge's structure is then given the other charge and relaxed. Each method relaxed both states at those spins, and followed each along the line through the minima, with closed shells kept unpolarised. Lower electronic states were searched for at both minima's structures, and not at the other points. The points take a looser SCF tolerance than the default, which moved a test's energy by under 0.2 meV. Where the carrier leaves its orbital on the defect, the difference of the two curves is extended as a straight line. Levels have Kumagai and Oba's correction (Phys. Rev. B 89, 195205), and count from that method's own band edges. The ions beyond the cell are added, as a second vibration that a point charge displaces, to the relaxation energies, Huang–Rhys factors, light, barriers and cross-sections. Cross-sections follow Alkauskas, Yan and Van de Walle (Phys. Rev. B 90, 075202), on each method's anharmonic curves. All take HSE06's electron–phonon coupling with the bands within 26 meV of the edge, uncorrected for the cell's charge, and a point charge's Sommerfeld factor at HSE06's harmonic mean mass. That analysis is by our own code. There is no spin–orbit coupling, dispersion term, vibrational entropy or narrowing of the gap by vibrations.", "lab_check": {"result": "This kind missed most of the marks that were set before it was compared with measurements. Only its levels passed. The figures are HSE06's, mostly for Si, Ge and GaN, and no gate oxide or silicon nitride was checked.", "levels": "Passed in HSE06 and DD-r²SCAN, and missed in the other two. 55 of 57 were found, and missed by 0.13 eV on average (10% of the gap), and by up to 0.67. DD-r²SCAN's missed by 0.13, HISS's by 0.18 and r²SCAN's by 0.28. Differences within a host missed by 0.14 eV, which is 90% of their mean size, though those over 0.2 eV had the right sign in 93% of pairs. The only three in oxides (Ga₂O₃ and ZnO) were all about 0.4 eV too shallow (34 to 71% of their depth). HSE06's gaps of GaN and AlN are 8% too narrow, and the other hybrids' 5 to 16% too wide. Oxides' gaps may be further off.", "relaxation_energies": "Missed. 20 were too large by 0.17 eV on average (53% of the measured mean), as an offset and not a factor, and the other hybrids' were larger still. In GaN about 0.07 eV of that comes from how the measured ones are defined. Changes within a host were good to 28%, and those over 0.1 eV had the right sign in 96% of pairs. Ten phonon energies were 37% too low, largely as they leave out the ions beyond the cell.", "light": "Missed. All 16 energies were too low, by 0.45 eV on average (17%; DD-r²SCAN's missed by 12% and HISS's by 11%) and by up to 1.3 in ZnO, though changes over 0.2 eV within a host all had the right sign. Ten widths in GaN were within 11% on average, but their order was unreliable.", "cross_sections": "Missed badly. 30 of 44 got a value. The 16 that release under three times their relaxation energy were off by a median factor of 10, and by up to 10⁵. The other 14 were off by a median factor of about 6,000, and by up to 10¹⁰ or more, nearly all too low, as were all 7 at attractive centres.", "barriers": "Missed. The cross-sections' own had a value for only 11, which missed by 0.02 eV on average, or as much as their size. Of the 16 classical barriers on the curves, 8 were under 0.1 eV, and the rest were 0.12 to 2.3 eV. So a high barrier or a small cross-section here doesn't show that the real capture is slow."}, "known_error": "A random sample, of 69 levels of 25 defects, was repeated in HSE06 in a cell about twice as large, at one k-point. In gaps over 2 eV the levels moved by 0.3% of the gap on average, the relaxation energies by 1.5% of their mean and the barriers by 5% of theirs. In narrower gaps those were 1.3%, 7% and 27%, the last mostly in a few cases. Cross-sections typically moved under twofold, but at worst by over 10⁵ (in Ge). By the later, fuller set of those repeats, about one in nine distances between the minima, and one in seven Huang–Rhys factors, moved by 10% or more. Searching 26 crossings in all coordinates changed their barriers by about 20% of their mean, and lowered 5 by over 0.1 eV. In a small cell, VASP's HSE06 repeated 172 sums of the two relaxation energies to 0.3% of their mean in the wider gaps, and to 0.5% in the narrower. In one more it ended in another electronic state, and was 55% higher. A barrier that rests on an extended curve is rough. Searching 47 defects again, with three times the random moves, found a state that was over 0.1 eV lower at 5 of their 154 stable charges (3%), all in oxides.", "definitions": "Q is the mass-weighted distance along the straight line from the higher charge's minimum (x = 0) to the lower's (x = 1). A charge's relaxation energy is its energy at the other's structure above its own minimum. Its phonon energy is from the cell's curvature along Q about that minimum, and its Huang–Rhys factor counts the phonons in its relaxation. A barrier on the curves is the least classical energy at which the two states meet, with the carrier at its band's edge. Tunnelling or a crossing off the line can make a real activation energy far lower, and a repulsive centre's field adds to it. Marcus's is (released − λ)²/4λ, for the mean relaxation energy λ, where the two are within twofold. A capture is inverted if it releases more than the final charge's relaxation energy. Light's energies are vertical ones, between the level and that band's edge. They're given where they lie in the gap and both charges keep the carrier on the defect, and don't show that it glows. A width is at half height, for a Gaussian. It takes one vibration along the line for all those in the cell, and so is narrower than they would give wherever soft and stiff ones both take part. A cross-section is for direct capture by many phonons alone, into one final structure, and is the coefficient over √(3kT/m), with the density-of-states mass. It leaves out capture through excited or hydrogen-like states, other vibrations, Auger capture and light, so a real one can be far larger. The carrier is taken to be in its band, though many oxides trap holes by themselves. A host's atom between the sites, with an empty site beside it, has sometimes just swung aside by about 1 Å, with its bonds whole. A small v is a vacancy.", "notes_with_values_in_HSE06_unless_they_name_another_method": ["Some of these results are doubtful; see the notes after them."], "band_gap_eV": {"HSE06": 7.24, "DD-r²SCAN": 8.59, "HISS": 8.21, "r²SCAN": 5.99}, "level_above_valence_band_eV": {"HSE06": 0.49, "DD-r²SCAN": 1.3, "HISS": 1.07, "r²SCAN": -0.1}, "distance_between_the_minima_u½Å": {"HSE06": 3.29, "DD-r²SCAN": 3.42, "HISS": 3.47, "r²SCAN": 0.69}, "longest_move_of_an_atom_Å": {"HSE06": 0.23, "DD-r²SCAN": 0.24, "HISS": 0.24, "r²SCAN": 0.02}, "part_of_each_relaxation_energy_from_ions_beyond_the_cell_eV": 0.31, "states": [{"charge": 1, "net_spin_μB": 1, "structure_in_HSE06": "One Zn lies 0.46 Å from an 8-fold site of Hf, with 6 O at 1.91 to 2.44 Å. Of the host's other atoms, these have drawn together: O–O from 2.83 to 1.45 Å.", "relaxation_is_a_rough_one_from_an_extended_curve_in": "HSE06, DD-r²SCAN, HISS and r²SCAN", "relaxation_energy_eV": {"HSE06": 1.17, "DD-r²SCAN": 1.41, "HISS": 1.51, "r²SCAN": 0.35}, "phonon_energy_meV": {"HSE06": 26, "DD-r²SCAN": 28, "HISS": 29, "r²SCAN": 26}, "Huang_Rhys_factor": {"HSE06": 36.0, "DD-r²SCAN": 42.0, "HISS": 45.0, "r²SCAN": 5.0}}, {"charge": 0, "net_spin_μB": 0, "structure_in_HSE06": "One Zn lies 0.35 Å from an 8-fold site of Hf, with 6 O at 1.99 to 2.26 Å. Of the host's other atoms, these have drawn together: O–O from 2.83 to 1.45 Å.", "relaxation_energy_eV": {"HSE06": 1.43, "DD-r²SCAN": 1.58, "HISS": 1.63, "r²SCAN": 0.38}, "phonon_energy_meV": {"HSE06": 31, "DD-r²SCAN": 32, "HISS": 32, "r²SCAN": 35}, "Huang_Rhys_factor": {"HSE06": 39.0, "DD-r²SCAN": 43.0, "HISS": 44.0, "r²SCAN": 5.2}}], "electron_capture": {"reaction": "Zn_Hf(+1) + e⁻ → Zn_Hf(0)", "centre": "attractive", "energy_released_eV": {"HSE06": 6.75, "DD-r²SCAN": 7.28, "HISS": 7.14, "r²SCAN": 6.1}, "barrier_rests_on_an_extended_curve_in": "r²SCAN", "barrier_on_the_curves_eV": {"HSE06": "over 2.5", "DD-r²SCAN": "over 2.5", "HISS": "over 2.5", "r²SCAN": "over 2.5"}, "Marcus's_barrier_eV": {"HSE06": "over 2.5", "DD-r²SCAN": "over 2.5", "HISS": "over 2.5", "r²SCAN": "over 2.5"}, "emitted_light_eV": {"HSE06": 5.33, "DD-r²SCAN": 5.71, "HISS": 5.51, "r²SCAN": 5.72}, "its_width_at_0_K_eV": {"HSE06": 0.59, "DD-r²SCAN": 0.6, "HISS": 0.61, "r²SCAN": 0.42}, "doubts_on_the_cross_section": "In HSE06 the capture releases over three times its relaxation energy, where one vibration gives far too little, and other routes usually take over. An attractive centre often captures much faster through its hydrogen-like states.", "direct_multiphonon_cross_section_at_300_K_cm²": {"HSE06": "under 1e-24", "DD-r²SCAN": "under 1e-24", "HISS": "under 1e-24", "r²SCAN": "under 1e-24"}, "in_HSE06": {"coupling_eV_per_u½Å": 0.012, "coupling_taken_at": "Zn_Hf(+1)", "Sommerfeld_factor_at_300_K": 23.0}}, "hole_capture": {"reaction": "Zn_Hf(0) + h⁺ → Zn_Hf(+1)", "centre": "neutral", "energy_released_eV": {"HSE06": 0.49, "DD-r²SCAN": 1.3, "HISS": 1.07, "r²SCAN": -0.1}, "barrier_rests_on_an_extended_curve_in": "HSE06, DD-r²SCAN and HISS", "barrier_on_the_curves_eV": {"DD-r²SCAN": 0.0, "HISS": 0.04}, "Marcus's_barrier_eV": {"HSE06": 0.13, "DD-r²SCAN": 0.01, "HISS": 0.04, "r²SCAN": 0.15}, "absorbed_light_that_frees_the_carrier_eV": {"HSE06": 1.91, "DD-r²SCAN": 2.88, "HISS": 2.7, "r²SCAN": 0.27}, "doubts_on_the_cross_section": "A value over 1.2e-14 cm² passes what s-wave scattering allows at 300 K, so it only shows that the capture is very fast.", "direct_multiphonon_cross_section_at_300_K_cm²": {"HSE06": 1.8e-15, "DD-r²SCAN": 9.5e-14, "HISS": 2.8e-14, "r²SCAN": 1.7e-17}, "its_range_among_the_hybrids_in_decades": 1.7, "in_HSE06": {"coupling_eV_per_u½Å": 0.046, "coupling_taken_at": "Zn_Hf(+1)", "Sommerfeld_factor_at_300_K": 1.0, "coefficient_at_300_K_cm³_per_s": 1.1e-08, "cross_section_cm²": {"150 K": 6e-16, "450 K": 3.3e-15}, "its_activation_energy_near_300_K_eV": 0.04}}, "agreement_between_methods": {"the_level_lies": {"in the gap's lower half": "HSE06, DD-r²SCAN and HISS", "outside the gap": "r²SCAN"}, "the_lower_barrier_on_the_curves_is": {"the hole's": "HSE06, DD-r²SCAN, HISS and r²SCAN"}, "the_electron's_capture_is": {"inverted": "HSE06, DD-r²SCAN, HISS and r²SCAN"}, "the_hole's_capture_is": {"not inverted": "HSE06, DD-r²SCAN, HISS and r²SCAN"}, "range_of_λ_among_the_hybrids_as_percent_of_its_mean": 18}, "atoms_in_HSE06": {"orbital_that_takes_the_carrier": "By Löwdin's projections at x = 0.5 and one k-point, which can make like atoms differ, it has 63% on O6 (mostly p) and 6% on O9 (mostly p), and 4% on the half of the atoms that is furthest from the defect.", "bonds_and_near_distances_that_change_most_Å_from_+1_to_0": ["O6–Zn1 2.436 → 2.209", "Hf1–O6 2.342 → 2.157", "O9–Hf2 2.361 → 2.242", "O1–Zn1 1.913 → 2.027", "O6–Si1 1.715 → 1.614", "Hf1–O10 2.213 → 2.304"], "columns": "atom | place at x = 0, in Å from the defect's middle | move to x = 1, in Å | moments at x = 0 and 1, in μB | Bader charges likewise", "nearest_atoms": ["Zn1 | 0.00 0.00 0.00 | 0.04 0.22 -0.05 | 0.00 0.00 | 1.47 1.48", "O1 | 0.29 -1.88 -0.18 | -0.02 0.09 0.00 | 0.00 0.00 | -1.52 -1.53", "O2 | -1.83 0.37 0.60 | -0.01 -0.02 0.00 | 0.00 0.00 | -1.53 -1.53", "O3 | -1.00 0.30 -1.82 | -0.01 0.01 -0.04 | 0.00 0.00 | -1.54 -1.54", "O4 | 1.72 0.78 1.22 | 0.04 -0.04 0.03 | 0.01 0.00 | -0.83 -0.84", "O5 | 1.52 0.34 -1.71 | 0.01 -0.02 -0.04 | 0.01 0.00 | -1.53 -1.53", "O6 | 0.21 2.42 -0.20 | 0.02 0.00 0.07 | 0.78 0.00 | -0.92 -1.52", "O7 | 0.19 -1.06 2.25 | 0.00 -0.01 0.04 | 0.00 0.00 | -1.55 -1.55", "O8 | 0.81 1.40 2.16 | 0.05 -0.02 0.02 | 0.00 0.00 | -0.85 -0.85", "Si1 | 0.25 3.71 -1.33 | 0.00 -0.14 0.06 | 0.03 0.00 | 3.29 3.30", "Hf1 | 0.30 3.73 1.74 | -0.01 -0.08 -0.10 | 0.00 0.00 | 2.83 2.84", "O9 | -1.74 3.54 1.22 | -0.08 0.07 0.07 | 0.05 0.00 | -1.51 -1.54", "O10 | 1.49 3.66 3.61 | 0.01 -0.03 0.00 | 0.00 0.00 | -1.53 -1.54", "Hf2 | -3.04 3.59 3.20 | 0.01 0.01 -0.01 | 0.00 0.00 | 2.85 2.85"]}, "curves_in_HSE06": {"columns": "x | Q in u½Å | the cell's energy in eV above its own minimum, of Zn_Hf(+1) | of Zn_Hf(0). Brackets mark a point that the curve leaves out, as one charge's electrons are changing their state there or before it, and a dash one that wasn't obtained.", "points": ["-1.68 | -5.53 | 2.597 | 7.092", "-1.23 | -4.04 | 1.397 | 5.054", "-0.81 | -2.65 | 0.600 | 3.415", "-0.40 | -1.32 | 0.149 | 2.124", "0.00 | 0.00 | 0.000 | 1.120", "0.25 | 0.82 | 0.055 | 0.645", "0.50 | 1.64 | 0.209 | 0.294", "0.75 | 2.46 | (0.406) | 0.075", "1.00 | 3.29 | (0.528) | 0.000", "1.34 | 4.41 | (0.688) | 0.151", "1.68 | 5.51 | (1.130) | 0.616", "2.01 | 6.60 | – | 1.418", "2.34 | 7.69 | – | 2.621"]}, "host_crystal": {"primitive_cell_Å": ["3.2906 3.2906 2.9854", "-3.2906 -3.2906 2.9854", "3.2906 -3.2906 -2.9854"], "supercell_matrix": [[3, 1, 1], [-1, 0, 2], [-2, -3, -2]], "nearest_image_Å": 13.7, "means_over_directions_in_r²SCAN": {"optical_permittivity": 3.72, "static_permittivity": 11.6, "mean_longitudinal_optical_phonon_meV": 95}, "masses_of_one_band_and_valley_in_HSE06": {"electron": {"density_of_states": 6.1, "harmonic_mean": 2.6}, "hole": {"density_of_states": 3.6, "harmonic_mean": 2.3}}}, "notes_on_the_results": {"notes_with_values_in_HSE06_unless_they_name_another_method": ["The search for starts, in HSE06 or r²SCAN, met a state well under its own lowest Zn_Hf(+1), at this charge or another, in which the host had rearranged further or another defect had formed. That state wasn't taken as a start.", "In r²SCAN the search's lowest Zn_Hf(0) had a net spin of 2 μB, but that method's values here are at HSE06's spin.", "In HSE06 the carrier changes its orbital on the defect between the minima. The curves keep to one orbital, so barriers beyond that change are less sure.", "In r²SCAN the level lies outside the gap, so one of the two charges would give up its carrier to a band."]}, "run_times": ["HSE06 relaxation and search for lower electronic states in our DFT code, 3 runs (180 atoms): 30 to 60 s each on one H100.", "HSE06 in our DFT code: both charges' relaxations, the points of both curves, and the searches for lower electronic states (180 atoms): 280 s on one H100.", "HSE06 relaxation of the perfect supercell, and band edges in the primitive cell, in our DFT code (180 atoms): 23 s on one H200.", "HSE06 electron–phonon couplings with the band edges in our DFT code (180 atoms): 288 s on one H100.", "DD-r²SCAN in our DFT code: both charges' relaxations, the points of both curves, and the searches for lower electronic states (180 atoms): 367 s on one H100.", "DD-r²SCAN relaxation of the perfect supercell, and band edges in the primitive cell, in our DFT code (180 atoms): 21 s on one H200.", "HISS in our DFT code: both charges' relaxations, the points of both curves, and the searches for lower electronic states (180 atoms): 342 s on one H100.", "HISS relaxation of the perfect supercell, and band edges in the primitive cell, in our DFT code (180 atoms): 57 s on one H200.", "r²SCAN in our DFT code: both charges' relaxations, the points of both curves, and the searches for lower electronic states (180 atoms): 1,167 s on 32 vCPUs (AMD EPYC 9755).", "r²SCAN relaxation of the perfect supercell, and band edges in the primitive cell, in our DFT code (180 atoms): 29 s on 32 vCPUs (AMD EPYC)."]}